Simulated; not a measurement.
{"formula": "BaAg(SeO3)2", "space_group": "C2/c", "property": "band gap", "method": {"name": "HSE06, without phonons or spin–orbit coupling", "program": "dft", "known_error": "We have no test on such magnets, and in our tests on 44 magnetic insulators of 3d metals HSE06 missed the measured gap by 0.7 eV on average."}, "notes": ["HSE06's band edges were sought on its k-mesh, at points where the ground state's bands lie at or near their edges, and where its own levels pointed to a narrower gap. So a place that symmetry doesn't fix is usually taken from those bands, and is only rough.", "Coordinates of k are in the reciprocal axes of the conventional cell.", "The remaining notes are on the crystal's structure and ground state.", "r²SCAN can choose the wrong magnetic order, or give one to a crystal that really has none."], "values": {"band_gap_eV": 1.43, "gap_type": "indirect", "valence_top_at": "near k = (0.04, 1, −0.26)", "conduction_bottom_at": "near k = (0.42, 0, 0.23)", "least_direct_gap_eV": 1.49, "least_direct_gap_at": "near k = (0.42, 0, 0.23)", "sizes_of_the_largest_moments_within_atomic_spheres_μB": {"Ag": 0.48, "O": 0.11}}, "structure": {"cell": {"a": 9.138, "b": 10.945, "c": 6.589, "beta": 107.51}, "sites": [["Ag", "4e", 0, 0.0914, 0.25], ["Ba", "4e", 0, 0.6719, 0.25], ["Se", "8f", 0.1999, 0.3675, 0.3335], ["O", "8f", 0.102, 0.1043, 0.5852], ["O", "8f", 0.141, 0.4682, 0.1362], ["O", "8f", 0.1897, 0.2335, 0.1951]], "relaxed_in": "r²SCAN", "starting_structure": "a calculated one from the Alexandria database"}, "ground_state": {"method": "r²SCAN", "program": "dft", "energy_above_hull_meV_per_atom": 105, "band_gap_eV": 0.47, "magnetic_order": "antiferromagnetic"}, "run_times": {"this_property": ["HSE06 single point with band energies (20 atoms, 24 k-points, bands at 6 k-points, spin-polarised): 89 s on 16 vCPUs (Intel Xeon)."]}}